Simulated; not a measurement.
{"material": "amorphous Si₆₅Sr₃₅ oxynitride with 36% N", "family": "silicate glasses and oxynitrides", "design": {"base": "Si", "second": "Sr", "second_percent": 35, "third": null, "third_percent": 0, "fourth": null, "fourth_percent": 0, "nitrogen": 36}, "nominal_atomic_percent": {"N": 20.99, "O": 37.31, "Si": 27.1, "Sr": 14.59}, "method": "One cell of this glass, which learned potentials quenched from the melt and DFT then relaxed. One cell's values scatter about the glass's. Springs kept the hot anions from pairing. So fast a quench leaves more disorder than a real glass has, and the composition may really crystallise or unmix. VASP then calculated the cells in r²SCAN+rVV10 at one k-point, without spin. A cell counts as relaxed if no force is over 0.15 eV/Å. A learned potential proposes how the ions follow a strain or a field, and directions in which it slides are pinned. That can leave one cell's modulus a fifth too high. The moduli are Voigt's averages, an upper bound. Neighbours are counted within 1.32 times the cation's usual distance to its three nearest anions, and their means are over the cations. The mean bond length averages each kind of bond's median. The formation energy is from the elements' crystals and molecules, whose runs had their own cutoff and k-meshes, with no correction. The electrons' responses are plain r²SCAN's. The spectrum is of independent electrons on a finer mesh, with the empty bands raised by HSE06's shift. Tauc's line is fitted where α is 30,000 to 200,000 per cm, and no gap is given where it ends well below the cells' lowest transitions. The index is at 633 nm, from ε∞ in a finite field, with that spectrum's dispersion.", "check_against_measurements": {"summary": "Against measurements on dense films and bulk glasses of oxides and oxynitrides, this method's mean error, and its root-mean-square error in a change, were: density 1% low and 5% (45 cases); Young's modulus 18% low and 21% (29 cases); index 1% high and 3% (34 cases); dielectric constant κ 3% low and 37% (76 cases); Tauc gap 13% low and 23% (31 cases, and 1 with no value). Over amorphous materials of all sorts, they were 1% high and 2% for 50 bond lengths, and 1% high and 13% for 53 coordination numbers. No formation energy or thermal conductivity was compared.", "properties": {"density": {"bar": "met", "least_change_taken_as_resolved": "12%"}, "Young's modulus": {"bar": "missed, with an error in a change of 21% (23% among films), against a bar of 11% and 64% for predicting no change", "least_change_taken_as_resolved": "26%"}, "refractive index": {"bar": "missed, with an error in a change of 4.1% among films, against a bar of 3.5% and 19% for predicting no change", "least_change_taken_as_resolved": "7%"}, "dielectric constant κ": {"bar": "missed, with an error in a change of 37% (45% among films), against a bar of 15% and 90% for predicting no change", "least_change_taken_as_resolved": "45%"}, "Tauc gap": {"bar": "missed, with an error in a change of 23%, against a bar of 9% and 39% for predicting no change", "least_change_taken_as_resolved": "26%"}, "mean bond length": {"bar": "missed, with an error in a change of 2.7% among films, against a bar of 2% and 22% for predicting no change", "least_change_taken_as_resolved": "4%"}, "mean coordination number": {"bar": "missed, with an error in a change of 13% (15% among films), against a bar of 10% and 69% for predicting no change", "least_change_taken_as_resolved": "17%"}}}, "atoms_in_the_cell": {"N": 20, "O": 36, "Si": 26, "Sr": 14}, "density_g_per_cm3": 3.475, "youngs_modulus_gpa": 91.224, "mean_coordination": 5.0, "mean_bond_length_angstrom": 2.15, "formation_energy_ev_per_atom": -2.398, "bulk_modulus_gpa": 72.475, "shear_modulus_gpa": 35.352, "failures": [], "structure_from_the_learned_potential": {"cubic_cell_side_angstrom": 11.069, "positions_angstrom": {"N": [[11.009, 0.897, 2.909], [1.229, 5.311, 7.993], [10.19, 3.644, 3.535], [7.507, 2.54, 4.158], [0.972, 4.959, 5.104], [6.32, 10.514, 0.29], [2.788, 7.406, 1.144], [6.271, 6.93, 8.279], [9.115, 10.47, 0.144], [4.594, 7.224, 3.469], [8.864, 6.422, 1.198], [1.692, 2.401, 4.513], [4.23, 9.348, 1.52], [6.502, 5.097, 1.156], [2.089, 2.043, 1.404], [1.307, 8.192, 7.56], [10.909, 0.258, 9.051], [4.401, 3.411, 0.847], [6.277, 8.299, 5.526], [3.22, 4.45, 5.722]], "O": [[8.201, 6.673, 6.535], [3.397, 1.543, 6.76], [5.416, 1.5, 8.609], [1.94, 6.875, 9.933], [4.451, 3.778, 7.901], [9.965, 4.739, 10.362], [5.521, 2.908, 5.731], [8.685, 9.507, 4.739], [6.512, 3.476, 10.089], [4.746, 5.449, 10.086], [6.601, 7.909, 0.871], [6.792, 0.22, 5.457], [7.211, 6.847, 3.201], [5.003, 1.298, 3.763], [9.96, 1.824, 5.218], [1.207, 2.911, 7.048], [0.64, 10.856, 0.597], [4.624, 8.031, 10.082], [2.858, 4.309, 2.91], [2.943, 1.907, 9.282], [0.209, 6.762, 0.641], [7.989, 9.702, 7.258], [2.421, 8.797, 3.61], [7.699, 1.086, 9.68], [7.728, 1.551, 1.232], [1.923, 4.703, 0.527], [10.17, 6.586, 4.31], [9.522, 7.247, 9.675], [10.582, 1.896, 0.308], [3.589, 6.718, 7.99], [7.727, 2.821, 7.816], [6.453, 9.344, 2.997], [2.702, 9.714, 10.334], [9.292, 4.384, 5.703], [5.681, 5.556, 6.031], [1.286, 0.266, 5.998]], "Si": [[6.087, 7.904, 3.828], [10.414, 5.054, 4.602], [1.772, 6.32, 0.377], [6.159, 1.672, 4.792], [10.427, 0.331, 10.627], [3.525, 8.621, 0.077], [1.621, 4.502, 6.652], [4.833, 6.731, 9.089], [0.629, 1.226, 1.415], [7.715, 0.375, 0.142], [4.797, 4.208, 6.369], [3.471, 8.116, 2.576], [9.834, 6.255, 10.937], [6.629, 6.905, 6.641], [8.939, 3.086, 4.732], [4.016, 2.214, 8.157], [2.235, 4.036, 4.365], [5.491, 4.389, 0.023], [1.871, 1.723, 6.11], [6.821, 2.289, 9.01], [7.247, 6.526, 1.526], [1.909, 6.827, 8.281], [0.025, 2.141, 3.981], [7.4, 9.704, 5.748], [5.945, 9.353, 1.399], [2.838, 3.542, 1.365]], "Sr": [[9.193, 0.796, 7.429], [9.78, 8.131, 2.675], [4.153, 0.883, 0.138], [2.837, 0.174, 3.518], [10.083, 8.092, 6.378], [8.539, 5.087, 8.266], [5.45, 4.394, 3.203], [8.792, 3.637, 1.199], [2.076, 10.578, 8.166], [3.155, 7.425, 5.569], [0.317, 8.825, 10.067], [8.455, 0.299, 3.127], [7.469, 8.788, 9.586], [0.88, 3.235, 9.653]]}}, "structure_relaxed_by_dft": {"cubic_cell_side_angstrom": 11.036, "positions_angstrom": {"N": [[10.985, 0.849, 2.911], [1.175, 5.279, 7.961], [10.163, 3.621, 3.508], [7.475, 2.526, 4.134], [0.965, 4.963, 5.065], [6.302, 10.468, 0.306], [2.834, 7.319, 1.087], [6.268, 6.844, 8.265], [9.106, 10.401, 0.07], [4.471, 7.313, 3.538], [8.901, 6.581, 1.3], [1.693, 2.402, 4.469], [4.167, 9.337, 1.513], [6.561, 5.105, 1.158], [2.111, 2.007, 1.414], [1.3, 8.161, 7.514], [10.939, 0.313, 9.008], [4.435, 3.402, 0.871], [6.236, 8.305, 5.555], [3.198, 4.446, 5.706]], "O": [[8.174, 6.662, 6.504], [3.406, 1.562, 6.748], [5.415, 1.526, 8.592], [1.941, 6.844, 9.868], [4.44, 3.804, 7.888], [9.891, 4.723, 10.415], [5.507, 2.935, 5.713], [8.662, 9.569, 4.868], [6.526, 3.495, 10.062], [4.713, 5.444, 10.102], [6.52, 7.872, 0.922], [6.719, 0.248, 5.506], [7.039, 6.754, 3.266], [4.947, 1.287, 3.778], [9.928, 1.814, 5.207], [1.19, 2.874, 7.001], [0.636, 10.777, 0.612], [4.622, 8.025, 10.005], [2.849, 4.321, 2.878], [2.94, 1.921, 9.27], [0.253, 6.718, 0.628], [7.871, 9.691, 7.348], [2.135, 8.676, 3.426], [7.686, 1.09, 9.664], [7.74, 1.497, 1.247], [1.932, 4.636, 0.476], [10.166, 6.599, 4.217], [9.484, 7.2, 9.664], [10.568, 1.866, 0.318], [3.574, 6.653, 7.94], [7.745, 2.823, 7.791], [6.388, 9.329, 3.027], [2.67, 9.669, 10.277], [9.265, 4.405, 5.659], [5.654, 5.57, 5.974], [1.379, 0.229, 5.894]], "Si": [[6.009, 7.908, 3.87], [10.379, 5.06, 4.539], [1.801, 6.253, 0.323], [6.121, 1.683, 4.788], [10.417, 0.318, 10.579], [3.517, 8.587, 0.043], [1.587, 4.477, 6.618], [4.815, 6.683, 9.052], [0.646, 1.192, 1.421], [7.71, 0.341, 0.136], [4.774, 4.228, 6.349], [3.38, 8.089, 2.531], [9.782, 6.254, 10.968], [6.599, 6.892, 6.62], [8.905, 3.081, 4.714], [4.014, 2.24, 8.144], [2.229, 4.037, 4.336], [5.516, 4.397, 0.048], [1.899, 1.716, 6.051], [6.83, 2.301, 8.99], [7.271, 6.552, 1.598], [1.895, 6.78, 8.23], [0.024, 2.122, 3.959], [7.332, 9.708, 5.818], [5.895, 9.326, 1.425], [2.857, 3.511, 1.357]], "Sr": [[9.157, 0.774, 7.407], [10.469, 8.189, 2.543], [4.161, 0.886, 0.139], [2.8, 0.14, 3.512], [10.03, 8.062, 6.304], [8.522, 5.098, 8.259], [5.462, 4.477, 3.237], [8.738, 3.589, 1.227], [2.111, 10.551, 8.113], [2.986, 7.372, 5.529], [0.287, 8.788, 9.921], [8.395, 0.23, 3.155], [7.418, 8.709, 9.611], [0.82, 3.163, 9.589]]}}, "run_times": ["melt and quench on the learned potential PET-MAD-S 1.6 (with VASP's single points, to correct its pressure), 6 runs (96 to 103 atoms): 5,658 to 7,121 s each on 4 vCPUs (AMD EPYC).", "r²SCAN+rVV10 relaxation in VASP, 6 runs (96 to 103 atoms): 262 to 3,908 s each on 16 vCPUs (AMD EPYC, Intel Xeon).", "r²SCAN response to a field in VASP, 4 runs (96 to 103 atoms): 824 to 1,722 s each on 16 vCPUs (AMD EPYC, Intel Xeon).", "r²SCAN+rVV10 force constants in VASP, 4 runs (96 to 103 atoms): 535 to 687 s each on 16 vCPUs (AMD EPYC).", "r²SCAN+rVV10 elastic constants in VASP, 6 runs (96 to 103 atoms): 642 to 1,320 s each on 16 vCPUs (AMD EPYC, Intel Xeon).", "HSE06 levels in VASP, 4 runs (96 to 103 atoms): 128 to 265 s each on 16 vCPUs (AMD EPYC, Intel Xeon).", "r²SCAN optical spectrum in VASP, 4 runs (96 to 103 atoms): 468 to 944 s each on 16 vCPUs (AMD EPYC)."]}